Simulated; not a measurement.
{"formula": "NbS2", "space_group": "P6_3/mmc", "property": "a calculation that gave no result", "of": {"calculation": "a search for hops in a learned potential", "settings": {"ion": "S", "by": "interstitial"}}, "method": {"name": "a search for hops in a learned potential, for the crystal as relaxed in r²SCAN+rVV10", "program": "UPET 0.3.1, and the DFT code"}, "notes": ["The remaining notes are on the crystal's structure and ground state.", "r²SCAN+rVV10 can choose the wrong magnetic order, or give one to a crystal that really has none."], "caution": "The crystal's structure or ground state is in some doubt; see the notes after the results.", "structure": {"cell": {"a": 3.34, "c": 12.14}, "sites": [["Nb", "2b", 0, 0, 0.25], ["S", "4f", "1/3", "2/3", 0.1216]], "relaxed_in": "r²SCAN+rVV10", "starting_structure": "a calculated one from the Materials Project"}, "ground_state": {"method": "r²SCAN+rVV10", "program": "dft", "energy_above_hull_meV_per_atom": 0, "magnetic_order": "antiferromagnetic"}, "notes_on_the_results": {"notes": ["No barrier is given for interstitial S, since the search in the learned potential failed to reach the saddle of a hop that may decide the barrier. So DFT had no sound path to calculate. The search ran in the learned potential PET-OMat, in a supercell of 96 atoms that repeats every 12.1 Å, with the crystal's lattice held. The interstitial and its saddles were then relaxed again in a cell of 288 atoms (18.1 Å), whose energies are given. The potential has no notion of charge. The interstitial can rest in several forms. Form A is at (0.00, 0.00, 0.05), with 1 Nb at 2.51 Å and 3 S at 2.17 to 2.54 Å. Form B, which is 0.05 eV higher, is a pair of S atoms 2.02 Å apart that share one S site. Energies are counted from the interstitial's lowest form. The interstitial's lowest hops are one from form A to form A, of 1.21 Å, with its saddle at 0.25 eV; one from form A to form B, in which 2 atoms move together, by 1.25 and 1.04 Å, at 0.29 eV; one from form A to form A, of 3.23 Å, at 0.54 eV; one from form A to form B, in which 2 atoms move, but not in step, by 3.40 and 1.04 Å, at 0.56 eV; one from form B to form B, in which 3 atoms move together, by 3.78, 1.06 and 1.04 Å, at 1.88 eV. Of 40 candidate hops, 17 were followed to a saddle, and 11 of those proved to be several hops in a row. The search dropped 10 of the 40 beforehand, for lying over about 5 eV halfway or for sliding to another resting place. As the potential relaxes them, without DFT, the hops that it followed to a saddle cross the crystal in the ab plane at 0.29 eV, which is at best an upper limit. That figure doesn't count as a value. Halfway along, and roughly relaxed by the potential in the smaller cell, one hop whose saddle wasn't reached lies at 0.28 eV. The search broke down there, so that is no result. Every barrier, place, length and energy here, but the perfect crystal's, comes from structures that the learned potential relaxed and DFT didn't. Fixed settings of the search for hops, unless a run says otherwise: BFGS relaxes the defect's forms to 0.015 eV/Å or for 150 steps, whichever comes first. Each hop is first relaxed halfway along, in up to 5 of the roomiest ways past the atoms in between. Only hops that may bear on a barrier, and a few more, get a band, by one of those ways. Another way gets one only if its middle lies below that band's top, so a lower way can be missed. A band starts with 5 to 9 images between its ends, and has springs of 1 eV/Å² and the improved tangent. FIRE moves it to 0.3 eV/Å or for 25 steps, and then, with its top image climbing and looser limits for the others, to 0.04 eV/Å or for 80 steps. A band that passes a resting place is split there. A top image that hasn't settled is then moved on its own, by BFGS. A hop is given up if its ends relax to other places, if over 0.12 eV/Å is left on its top image, or if an atom jumps over 2.2 Å between images. In a larger cell BFGS relaxes each form and saddle to 0.01 eV/Å or for 110 steps, with a saddle kept from moving along its unstable mode, or along its band if none is found. It counts as lost there if its fastest atom's distance to one of its 4 nearest neighbours changes by over 0.3 Å. Any band still running 120 minutes into the search is stopped, and so is any relaxation at 180 minutes. Fixed settings of the denser bands in PET-OMat: up to 12 hops that still have no saddle, and may decide the easiest path or the barrier that was asked for, get such bands from two starts, and keep the lower. Those have 7 to 35 images between their ends, whatever number the run has set, and springs of 5 eV/Å². FIRE moves them whole for up to 250 steps, and only then do their top images climb, by BFGS. They are given up 220 minutes into the search, and in this potential the search's other two limits on time are 180 minutes longer than usual. Within one search, any second potential only recalculates the energies, with no atom moved, and its figures aren't given here.", "The remaining notes are on the crystal's structure and ground state.", "In its magnetic order, a distortion shifts atoms by up to 0.02 Å, which is averaged out in the structure that is given.", "Calculated moments can open a gap as narrow as this crystal's in one that is really a metal, as r²SCAN's do in TaSe₂, though a real gap may also be wider."]}, "run_times": {"this_calculation": ["The learned potential PET-OMat, relaxations and nudged elastic bands for an interstitial's hops, then single points of the smaller cell in MACE-MPA-0 (97 atoms, at least 17 paths, minima and saddles relaxed again with 289 atoms): 97 min on 16 vCPUs (AMD EPYC)."]}}